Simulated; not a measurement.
{"formula": "PbCeAg2Cl8", "space_group": "P2/m", "property": "spin–orbit splittings at the band edges", "method": {"name": "r²SCAN with spin–orbit coupling", "program": "dft", "known_error": "In our tests on 11 semiconductors with no atom heavier than tellurium, r²SCAN's split-off energies were typically 5% under the measured ones (in Carrier and Wei, arXiv:cond-mat/0403409), while its gaps are usually too narrow, and its spin splittings have had only one test against measurement (Sakano et al., arXiv:1205.3005)."}, "notes": ["The bands, and so the gap, were made self-consistent with spin–orbit coupling, with no atom moved.", "The crystal has an inversion, which with time reversal keeps every level twofold, so no band's spins are split.", "Coordinates of k are in the reciprocal axes of the conventional cell.", "The remaining notes are on the crystal's structure and ground state.", "r²SCAN+rVV10 puts Cu's and Ag's filled d levels too high, so such a compound's gap is typically 1 to 2 eV too narrow, and can close."], "values": {"r²SCAN_gap_without_the_coupling_eV": 0.31, "r²SCAN_gap_with_the_coupling_eV": 0.22, "valence_top_at": "near k = (0.12, 0.46, 0.4)", "conduction_bottom_at": "Γ", "valence_spin_splitting_meV": 0, "valence_spin_splitting_coefficient_α_eV_Å": 0, "conduction_spin_splitting_meV": 0, "conduction_spin_splitting_coefficient_α_eV_Å": 0}, "structure": {"cell": {"a": 6.16, "b": 8.361, "c": 6.378, "beta": 91.68}, "sites": [["Ag", "2i", 0, 0.2444, 0], ["Pb", "1g", 0.5, 0, 0.5], ["Ce", "1h", 0.5, 0.5, 0.5], ["Cl", "2m", 0.2352, 0, 0.1399], ["Cl", "2n", 0.2383, 0.5, 0.1644], ["Cl", "4o", 0.2563, 0.271, 0.6585]], "relaxed_in": "r²SCAN+rVV10", "starting_structure": "a calculated one from the Alexandria database"}, "ground_state": {"method": "r²SCAN+rVV10", "program": "dft", "energy_above_hull_meV_per_atom": 53, "magnetic_order": "none"}, "notes_on_the_results": {"notes": ["Without the coupling, the conduction edge at the zone-boundary point k = (0.5, 0, 0) has three levels within 180 meV. With it, the second pair of levels there lies 177 meV higher than the first, and the third 242 meV higher. The closest fit to one threefold level has a split-off energy of 136 meV. That doesn't count as a value, since they may be unrelated f levels of Ce.", "Without the coupling, the valence edge isn't a threefold level that lies clear of the other bands, so it gets no split-off energy.", "The remaining notes are on the crystal's structure and ground state.", "The crystal's relaxation began in space group P-1 with 12 atoms in the primitive cell, and ended within 0.03 Å of the higher symmetry of space group P2/m."]}, "run_times": {"this_property": ["r²SCAN single point (12 atoms, 36 k-points): 23 s on 4 vCPUs (Intel Xeon).", "r²SCAN single point (12 atoms, 108 k-points): 11 s on 16 vCPUs (Intel Xeon).", "r²SCAN single point with band energies, 2 runs (12 atoms, 72 k-points): 13 s (bands at 55 k-points) and 16 s (bands at 225 k-points) on 16 vCPUs (Intel Xeon).", "r²SCAN+SOC single point with band energies (12 atoms, 48 k-points, with a search for the band edges over many further k-points): 23 s on 16 vCPUs (Intel Xeon).", "Together these used 18 vCPU-minutes."]}}